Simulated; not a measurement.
{"formula": "Ca2Hg", "space_group": "Pnma", "property": "relaxed structure and formation energy", "method": {"name": "r²SCAN", "program": "our DFT code", "known_error": "On alloys and other crystals with few anions or none in our tests, it missed measured formation enthalpies by 0.05 eV per atom and volumes by 1.5% on average. Its competing phases and elements may have used one too. Put on one zero, their energies agreed within 0.13 meV per atom in nine of ten, but about one magnetic run in fifty ended in another state."}, "notes": ["A learned potential took the relaxation's first steps, and DFT finished it. No distortion of lower symmetry was looked for, except any that an order of spins or orbitals brings, so the crystal may be unstable against one.", "The values with spin–orbit coupling rest on a further run, with no atom moved. All the others leave it out. In our tests on six compounds, our DFT code and VASP differed by 0.01 eV per atom on average in the coupling's effect on the formation energy.", "The hull is built from a list of measured and predicted phases of these elements, in the same method. Most of those were relaxed by a learned potential and then loosely by DFT, which in a few left the potential's cell as it was.", "The states at the Fermi level are averaged over about 0.1 eV.", "A label such as Ca1 counts that element's sites, in the structure's order.", "The formation energy is relative to fcc Ca and solid Hg."], "caution": "Some of these results are doubtful; see the notes after them.", "values": {"formation_energy_eV_per_atom": -0.449, "energy_above_hull_meV_per_atom": 0, "cohesive_energy_eV_per_atom": 1.99, "band_gap_eV": 0.0, "states_at_fermi_level_per_eV_per_atom": 0.81, "unenhanced_sommerfeld_coefficient_mJ_per_K2_per_mol_of_atoms": 1.9, "density_g_per_cm3": 4.98, "volume_Å3_per_atom": 31.2, "magnetic_order": "none", "formation_energy_with_spin_orbit_eV_per_atom": -0.503, "band_gap_with_spin_orbit_eV": 0.0, "states_at_fermi_level_with_spin_orbit_per_eV_per_atom": 0.79, "dimensions_of_bonding": 3, "is_polar": false, "nearest_neighbours_Å": {"Ca–Hg": 3.16}, "neighbours": {"Ca1": "5 Hg (2 at 3.29, 1 at 3.36 and 2 at 3.64 Å) and 8 Ca at 3.66 to 4.13 Å", "Ca2": "4 Hg (1 at 3.16, 1 at 3.17 and 2 at 3.18 Å) and 8 Ca at 3.65 to 4.00 Å [distorted cuboctahedron]", "Hg": "9 Ca at 3.16 to 3.64 Å"}, "lowest_mixture_of_other_formulas": [{"formula": "Ca5Hg2", "space_group": "C2/c", "share_of_atoms": 0.583, "formation_energy_eV_per_atom": -0.383, "structure_is_from": "Alexandria"}, {"formula": "Ca3Hg2", "space_group": "P4/mbm", "share_of_atoms": 0.417, "formation_energy_eV_per_atom": -0.512, "structure_is_from": "the Materials Project"}], "energy_above_that_mixture_meV_per_atom": -13}, "measured": ["Measured: formation enthalpy -120 kJ/mol (298 K, Knudsen effusion mass spectrometry).", "Measured: formation enthalpy -120 kJ/mol, or -0.415 eV/atom (298 K, Knudsen effusion mass spectrometry)."], "structure": {"cell": {"a": 7.719, "b": 4.919, "c": 9.861}, "sites": [["Ca", "4c", 0.0265, 0.25, 0.1761], ["Ca", "4c", 0.1506, 0.25, 0.5697], ["Hg", "4c", 0.2459, 0.25, 0.8819]], "relaxed_in": "r²SCAN", "before_relaxation": {"source": "a calculated one from the Materials Project", "space_group": "Pnma", "cell": {"a": 7.741, "b": 5.007, "c": 9.743}, "sites": [["Ca", "4c", 0.0254, 0.25, 0.1755], ["Ca", "4c", 0.1506, 0.25, 0.5696], ["Hg", "4c", 0.2468, 0.25, 0.8825]]}}, "notes_on_the_results": {"notes": ["Learned potentials relaxed some other structures of this formula and put them higher, and DFT didn't calculate them, so one may still be lower. The nearest is in space group I4/mmm, and is estimated to lie about 20 meV per atom higher.", "The relaxed crystal is itself among the listed phases, one from the Materials Project, and the Materials Project or the COD lists a sample in its space group.", "No lower state came from starting with parallel spins."]}, "run_times": {"relaxation_and_ground_state": ["Our DFT code, r²SCAN single point, 5 runs (12 atoms): from 25 s (96 k-points, spin-polarised, light settings) to 41 s (96 k-points, light settings) on 4 vCPUs, summing to 2.8 min.", "Our DFT code, r²SCAN relaxation (12 atoms, 108 k-points, 6 steps): 77 s on 4 vCPUs (Intel Xeon).", "Our DFT code, r²SCAN single point with band energies (12 atoms, 120 k-points, bands at 135 k-points): 44 s on 4 vCPUs (Intel Xeon 6975P-C).", "Our DFT code, r²SCAN single point with density of states (12 atoms, 72 k-points, 576-point k-mesh for the density of states): 49 s on 4 vCPUs (Intel Xeon 6975P-C).", "Our DFT code, r²SCAN+SOC single point with density of states (12 atoms, 72 k-points, 576-point k-mesh for the density of states): 38 s on 16 vCPUs (AMD EPYC).", "Together these used 33 vCPU-minutes."]}}